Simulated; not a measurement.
{"formula": "Mg14ZnSn", "space_group": "Amm2", "property": "Bader charges", "method": {"name": "r²SCAN, with Bader's analysis of the density", "program": "our DFT code", "known_error": "In our tests on over 100 crystals, our DFT code's and VASP's mean charges of an element differed by 0.01 e in the median, and by about 0.3 e at most, in perchlorates, where our DFT code's match a calculation with all the electrons."}, "notes": ["A Bader charge is not an oxidation state: in a salt it's usually smaller, and in an alloy it also counts how the atoms share the space.", "Our own script averages the atoms' charges, and gives any maximum of the density on a bond between two like atoms of a non-metal or metalloid to those atoms.", "Electrons between the atoms, as in an electride, count as an atom's unless the density has a maximum there.", "The values leave out spin–orbit coupling."], "caution": "Some of these results are doubtful; see the notes after them.", "structure": {"cell": {"a": 10.166, "b": 6.378, "c": 10.849}, "sites": [["Mg", "2a", 0, 0, 0], ["Mg", "2a", 0, 0, 0.4992], ["Mg", "4c", 0.2484, 0, 0.6698], ["Mg", "4c", 0.2539, 0, 0.168], ["Mg", "4d", 0, 0.2491, 0.2515], ["Mg", "4e", 0.5, 0.2497, 0.7483], ["Mg", "8f", 0.2581, 0.2448, 0.9203], ["Zn", "2b", 0.5, 0, 0.0061], ["Sn", "2b", 0.5, 0, 0.5015]], "relaxed_in": "r²SCAN", "starting_structure": "a calculated one from the Alexandria database"}, "values": {"mean_charges_e": {"Mg": null, "Zn": -1.81, "Sn": -2.67}, "mean_basin_volumes_Å3": {"Mg": 14.9, "Zn": 35.7, "Sn": 49.3}, "electrons_outside_the_atoms_per_formula_unit": null}, "ground_state": {"method": "r²SCAN", "program": "our DFT code", "energy_above_hull_meV_per_atom": 55, "magnetic_order": "none"}, "notes_on_the_results": {"notes": ["The density has maxima away from the nuclei, whose 5.90 electrons per formula unit belong to no atom.", "Some are so faint that a small change of the density could remove them. Mg has +0.74 e with them and about +0.58 without, so its charge is not settled.", "The basins leave out 17% of the cell, where the density is under 0.001 electrons per bohr³ or belongs to no atom.", "The remaining notes are on the crystal's structure and ground state.", "Another structure of this formula, one from the Materials Project in space group P-6m2, lies 8 meV per atom below the crystal."]}, "run_times": {"this_property": ["Our DFT code, r²SCAN single point with Bader charges (16 atoms, 640 k-points): 33 s on 16 vCPUs (AMD EPYC)."]}}